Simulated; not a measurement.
{"formula": "Sr2YHfAs4", "space_group": "P2/m", "property": "orbital make-up of the electronic states", "method": {"name": "r²SCAN+rVV10, with Löwdin's projections of the states", "program": "our DFT code", "known_error": "In our tests on 61 crystals, our DFT code and VASP agreed within 0.05 eV on a centre and 1 point on a share nine times in ten, but another choice of orbitals often changes a share by 10 to 60% of itself, and typically moves a centre by 0.1 eV, or by 0.3 for an early metal's d and 0.7 for a metal's p."}, "notes": ["Our DFT code projects the states on free atoms' orbitals, made orthogonal by Löwdin's method, and our own script averages over energy, so counts and shares are approximate.", "A shell's centre is the mean energy of the middle 80% of its filled states, over all its element's atoms, and its marks are the means around their 10% and 90% points. Its count includes its share of the bonds, so a formally empty shell has one too.", "Energies are from the Fermi level, and states are counted down to −17 eV. A shell may have gaps between its marks, so its centre is a mean and needn't be a level. Weight in a distant band can pull a mark far out, and the centre too.", "Densities of states are of both spins, and are converged to about 5%, except beside narrow peaks and in dips. Those at the Fermi level are averaged over about 0.1 eV, so beside a steep edge they take in its tail.", "The rest of the states lies in shells that aren't named, such as most elements' outer s, or in no orbital, as between the atoms. Most metals' empty p shells aren't projected on, so their neighbours' counts and shares take in part of that weight.", "The empty d shell of Sr is projected on for the shares, and not for the counts.", "The d shells of Sr and Y are wide enough to take in part of the neighbours' states, so their weight in the filled states and at the Fermi level can be too high.", "These states are calculated without spin–orbit coupling, which would split Hf 5d."], "structure": {"cell": {"a": 7.135, "b": 4.098, "c": 7.458, "beta": 108.34}, "sites": [["Sr", "1a", 0, 0, 0], ["Sr", "1e", 0.5, 0.5, 0], ["Y", "1f", 0, 0.5, 0.5], ["Hf", "1g", 0.5, 0, 0.5], ["As", "2m", 0.2535, 0, 0.7186], ["As", "2n", 0.2748, 0.5, 0.287]], "relaxed_in": "r²SCAN+rVV10", "starting_structure": "a calculated one from the Alexandria database"}, "values": {"filled_shells": {"Y 4d": {"electrons_per_atom": 2.0, "centre_eV": null, "lower_mark_eV": null, "upper_mark_eV": -0.6}, "Hf 5d": {"electrons_per_atom": 2.7, "centre_eV": null, "lower_mark_eV": null, "upper_mark_eV": -1.0}, "As 4s": {"electrons_per_atom": 1.6, "centre_eV": -9.73, "lower_mark_eV": -10.3, "upper_mark_eV": -8.6}, "As 4p": {"electrons_per_atom": 4.2, "centre_eV": -1.61, "lower_mark_eV": -3.1, "upper_mark_eV": -0.4}}, "states_at_the_fermi_level_per_eV_per_atom": 0.34, "mean_states_per_eV_per_atom_in_ranges_from_the_fermi_level": {"−1.5 to 0 eV": 0.89, "−0.3 to 0 eV": 0.52, "0 to 0.3 eV": 0.26, "0 to 1.5 eV": 0.13}, "shares_at_the_fermi_level_percent": {"As 4p": 74, "Sr 4d": 13, "Y 4d": 6, "Hf 5d": 5, "As 4s": 1, "the rest": 2}, "states_at_the_fermi_level_per_eV_per_atom_of_its_element": {"Sr 4d": 0.17, "Y 4d": 0.15, "Hf 5d": 0.13, "As 4s": 0.004, "As 4p": 0.5}}, "ground_state": {"method": "r²SCAN+rVV10", "program": "our DFT code", "energy_above_hull_meV_per_atom": 62, "magnetic_order": "none"}, "notes_on_the_results": {"notes": ["Part of Y 4d lies far down, among the s bands, which pull its lower mark down to −9.1 eV, and can pull its centre too, which comes out at −2.33 eV, so neither is given as a value.", "Part of Hf 5d lies far down, among the s bands, which pull its lower mark down to −8.1 eV, and can pull its centre too, which comes out at −2.38 eV, so neither is given as a value.", "Within 1.5 eV of the Fermi level the density of states, per eV and atom and averaged over about 0.1 eV, is highest (1.28) at the lower end of that range. Within 1.5 eV of the Fermi level it is lowest (0.029) at +0.80 eV."]}, "run_times": {"this_property": ["Our DFT code, r²SCAN+rVV10 single point with density of states, 2 runs (8 atoms, 270 k-points, 1,600-point k-mesh for the density of states): 35 to 40 s each on 16 vCPUs (AMD EPYC).", "Of these, the runs added for the analysis of the shells (methods run: r²SCAN+rVV10) used 11 vCPU-minutes.", "Of these, the runs added for the analysis of the Fermi level (methods run: r²SCAN+rVV10) used 9.3 vCPU-minutes.", "A calculation may also rest on runs that weren't added for it."]}}